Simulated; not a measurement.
{"formula": "Ba3ZnGa4", "space_group": "Pmmn", "property": "optical response and colour of a metal", "method": {"name": "r²SCAN", "program": "dft", "known_error": "In our tests on 21 metals, its reflectance near 633 nm missed the measured one by 4 percentage points in the median, but by 19 to 28 in copper, TiN and AuAl₂, and in an earlier test by 38 in VN."}, "notes": ["The spectrum is that of independent particles, without local fields or spin–orbit coupling. The free electrons' damping isn't calculated, but taken as 0.1 eV. The transitions between bands are smeared by 0.1 eV, and their lifetimes, which would smooth peaks and dips, are left out.", "A reflectance is a flat surface's at normal incidence, and the colour is that of its mirror reflection in daylight. They and ε are means over polarisations. The film is free-standing and has that mean ε, and the sunlight is AM1.5G. The sphere is far smaller than the wavelength, and a value for a range is a mean over photon energy.", "The lowest plasmon is taken as the first energy at which ε₁ rises through zero with an ε₂ under 2, or under 5 if that zero is sharp. The strongest peak of energy loss can lie far higher. Over 8 eV ε₁ often grazes zero, so the plasmon can be many eV wide, and another zero could have counted. Its energy hasn't been tested against measurement."], "values": {"unscreened_plasma_energy_of_free_electrons_eV": 1.88, "least_unscreened_plasma_energy_over_polarisations_eV": 0.94, "polarisation_of_plasmon_and_onset": "along a", "lowest_plasmon_eV": 10.23, "interband_onset_eV": null, "reflectance_percent": {"450 nm": 48, "550 nm": 52, "633 nm": 49, "650 nm": 49}, "permittivity_at_633_nm": {"ε1": 5.7, "ε2": 19}, "interband_ε2": {"0.5 eV": 22, "0.75 eV": 17, "1 eV": 17, "1.25 eV": 21, "1.5 eV": 20, "2 eV": 19, "3 eV": 13, "5 eV": 5.4}, "colour_CIELAB": {"L*": 77, "a*": -4, "b*": 3, "C*": 5}, "sunlight_absorbed_by_an_opaque_piece_percent": 50, "daylight_through_a_10_nm_film_percent": 23, "width_of_hyperbolic_range_eV": 0.0, "absorption_of_a_small_sphere_in_water_um2_per_um3": {"400 to 700 nm": 16, "700 to 1350 nm": 4.8}, "mean_interband_ε2_from_800_to_2500_nm": 19}, "structure": {"origin_choice": 2, "cell": {"a": 6.476, "b": 12.196, "c": 6.065}, "sites": [["Ba", "2a", 0.25, 0.25, 0.0637], ["Ba", "4e", 0.25, 0.0077, 0.6758], ["Zn", "2b", 0.25, 0.75, 0.8159], ["Ga", "4e", 0.25, 0.6342, 0.1746], ["Ga", "4f", 0.5324, 0.25, 0.5438]], "relaxed_in": "r²SCAN", "starting_structure": "a calculated one from the Alexandria database"}, "ground_state": {"method": "r²SCAN", "program": "dft", "energy_above_hull_meV_per_atom": 36, "magnetic_order": "none"}, "notes_on_the_results": {"notes": ["The free electrons' plasma energy is 1.88 eV (2.9 along a, 0.9 along b and 1.2 along c). The plasmon is given for light polarised along a, where the crystal conducts best. That polarisation's ε₁ first rises through zero at 0.79 eV, but with an ε₂ of 19 that is too damped to count as a plasmon. The lowest zero that is sharp, or has little loss, is the plasmon at 10.23 eV.", "Up to 8 eV, the mean ε₂ of the transitions between bands has a local peak of 21 at 1.3 eV. For light polarised along a, the ε₂ of the transitions between bands is already over 1 at 0.3 eV, the lowest energy that is looked at, so no onset is given. A clear window, in which it stays under 1 just above the plasmon, is looked for only where the plasmon lies under 5 eV.", "At 633 nm, depending on the polarisation, it reflects 49% along a, 50% along b and 48% along c, a contrast of 2 points.", "The absorption of a small sphere of it in water has no strong, clear peak between 0.5 and 5 eV, but rises to 99 μm² per μm³ by 5 eV. The sphere's plasmon needs ε₁ near −3.5 and a small ε₂.", "From 2.65 eV to 3.43 eV, ε₁ is negative for one polarisation and positive for another, and that is the widest of several such stretches. But to count as hyperbolic it has to be larger in size than ε₂ in both, and no such range is 0.05 eV wide. Within that stretch it comes nearest at 2.88 eV, where ε is 0.94 + 11i along a, 0.81 + 12i along b and −4.3 + 16i along c."]}, "run_times": {"this_property": ["r²SCAN single point with independent-particle optics (16 atoms, 144 k-points, 72-point k-mesh for the optics, 255 bands, k·p interpolation between the k-points): 68 s on 16 vCPUs (Intel Xeon)."]}}